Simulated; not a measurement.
{"formula": "K3MnO3", "space_group": "P2_1/c", "property": "a calculation that gave no result", "of": {"calculation": "magnetocrystalline anisotropy", "settings": {"functional": "r2SCAN", "self-consistent": false}}, "method": {"name": "magnetocrystalline anisotropy, for the crystal as relaxed in r²SCAN+U (U = 1.7 eV on Mn)", "program": "dft"}, "notes": ["The remaining notes are on the crystal's structure and ground state.", "In our tests on oxides, the gap in r²SCAN with a U missed measured ones by 0.5 eV on average, and was about as often too wide as too narrow.", "r²SCAN+U can choose the wrong magnetic order, or give one to a crystal that really has none."], "structure": {"cell": {"a": 6.605, "b": 11.461, "c": 6.721, "beta": 96.14}, "sites": [["K", "4e", 0.0218, 0.2245, 0.0789], ["K", "4e", 0.3481, 0.5117, 0.6424], ["K", "4e", 0.4726, 0.2108, 0.4958], ["Mn", "4e", 0.1577, 0.5039, 0.1593], ["O", "4e", 0.1096, 0.0748, 0.4021], ["O", "4e", 0.275, 0.1195, 0.8076], ["O", "4e", 0.3012, 0.6281, 0.2829]], "relaxed_in": "r²SCAN+U (U = 1.7 eV on Mn)", "starting_structure": "a measured one from the Crystallography Open Database"}, "ground_state": {"method": "r²SCAN+U", "program": "dft", "energy_above_hull_meV_per_atom": 0, "magnetic_order": "antiferromagnetic"}, "notes_on_the_results": {"notes": ["The anisotropy is not settled, since the spins' response to spin–orbit coupling comes out unstable. An unstable response may be the method's fault, or the calculated collinear order may be no minimum."]}, "run_times": {"this_calculation": ["r²SCAN single point with force-theorem magnetic anisotropy, stopped by an error, 3 runs (28 atoms, 18 k-points, spin-polarised): 1.7 to 2.6 min each on 16 vCPUs (AMD EPYC), summing to 6.4 min."]}}